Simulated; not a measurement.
{"formula": "Mg2RuGa6", "space_group": "P-3m1", "property": "optical response and colour of a metal", "method": {"name": "r²SCAN", "program": "dft", "known_error": "In our tests on 21 metals, its reflectance near 633 nm missed the measured one by 4 percentage points in the median, but by 19 to 28 in copper, TiN and AuAl₂, and in an earlier test by 38 in VN."}, "notes": ["The spectrum is that of independent particles, without local fields or spin–orbit coupling. The free electrons' damping isn't calculated, but taken as 0.1 eV. The transitions between bands are smeared by 0.1 eV, and their lifetimes, which would smooth peaks and dips, are left out.", "A reflectance is a flat surface's at normal incidence, and the colour is that of its mirror reflection in daylight. They and ε are means over polarisations. The film is free-standing and has that mean ε, and the sunlight is AM1.5G. The sphere is far smaller than the wavelength, and a value for a range is a mean over photon energy. The dip is the lowest clear local minimum from 390 to 750 nm, and its place is only rough.", "The lowest plasmon is taken as the first energy at which ε₁ rises through zero with an ε₂ under 2, or under 5 if that zero is sharp. The strongest peak of energy loss can lie far higher. Over 8 eV ε₁ often grazes zero, so the plasmon can be many eV wide, and another zero could have counted. Its energy hasn't been tested against measurement."], "structure": {"cell": {"a": 5.308, "c": 6.305}, "sites": [["Mg", "2d", "1/3", "2/3", 0.0675], ["Ru", "1a", 0, 0, 0], ["Ga", "6i", 0.1679, 0.8321, 0.6736]], "relaxed_in": "r²SCAN", "starting_structure": "a calculated one from the Alexandria database"}, "values": {"unscreened_plasma_energy_of_free_electrons_eV": 4.13, "least_unscreened_plasma_energy_over_polarisations_eV": 3.92, "polarisation_of_plasmon_and_onset": "none, as they are those of the mean ε", "lowest_plasmon_eV": 14.72, "interband_onset_eV": null, "reflectance_percent": {"450 nm": 61, "550 nm": 56, "633 nm": 57, "650 nm": 58}, "permittivity_at_633_nm": {"ε1": -1.4, "ε2": 24}, "dip_in_reflectance": {"wavelength_nm": 580, "reflectance_percent": 55}, "interband_ε2": {"0.5 eV": 68, "0.75 eV": 60, "1 eV": 51, "1.25 eV": 43, "1.5 eV": 35, "2 eV": 23, "3 eV": 22, "5 eV": 8.1}, "plasmonic_quality_−ε1/ε2_at_633_nm": 0.06, "colour_CIELAB": {"L*": 80, "a*": 1, "b*": -4, "C*": 4}, "sunlight_absorbed_by_an_opaque_piece_percent": 37, "daylight_through_a_10_nm_film_percent": 18, "width_of_hyperbolic_range_eV": 0.0, "absorption_of_a_small_sphere_in_water_um2_per_um3": {"400 to 700 nm": 11, "700 to 1350 nm": 3.8}, "mean_interband_ε2_from_800_to_2500_nm": 51}, "ground_state": {"method": "r²SCAN", "program": "dft", "energy_above_hull_meV_per_atom": 85, "magnetic_order": "none"}, "notes_on_the_results": {"notes": ["The free electrons' plasma energy is 4.13 eV (4.2 across c and 3.9 along c). The mean ε₁ first rises through zero at 0.67 eV, but with an ε₂ of 67 that is too damped to count as a plasmon. The lowest zero that is sharp, or has little loss, is the plasmon at 14.72 eV.", "Up to 8 eV, the mean ε₂ of the transitions between bands has a local peak of 68 at 0.5 eV. It is already over 1 at 0.3 eV, the lowest energy that is looked at, so no onset is given. A clear window, in which it stays under 1 just above the plasmon, is looked for only where the plasmon lies under 5 eV.", "At 633 nm, depending on the polarisation, it reflects 56% across c and 61% along c, a contrast of 5 points.", "The absorption of a small sphere of it in water has no strong, clear peak between 0.5 and 5 eV, but rises to 53 μm² per μm³ by 5 eV. The sphere's plasmon needs ε₁ near −3.5 and a small ε₂.", "From 0.65 eV to 1.22 eV, ε₁ is negative for one polarisation and positive for another, and that is the widest of several such stretches. But to count as hyperbolic it has to be larger in size than ε₂ in both, and no such range is 0.05 eV wide. Within that stretch it comes nearest at 1.04 eV, where ε is −9.6 + 48i across c and 15 + 58i along c."]}, "run_times": {"this_property": ["r²SCAN single point with independent-particle optics (9 atoms, 448 k-points, 109 bands, k·p interpolation between the k-points): 1.7 min on 4 vCPUs (Intel Xeon)."]}}